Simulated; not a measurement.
{"formula": "Zr3Co2Pd", "space_group": "P4/mmm", "property": "plasma frequency and Fermi velocity", "method": {"name": "r²SCAN", "program": "The DFT code and BoltzTraP2 26.3.1", "known_error": "In our tests on 28 metals, its plasma frequencies missed the measured ones by 13% in the median and were mostly too high, most of all in the magnets Fe and FeSn, at 1.7 and 2.6 times the measured."}, "notes": ["BoltzTraP2 interpolated the bands from 462 irreducible k-points. The sums over the Fermi surface are at 300 K, without spin–orbit coupling. The plasma frequency is Drude's, unscreened. All electrons are taken to have one mean free path λ, which isn't calculated. Correlations that make electrons heavier are left out.", "These are the figures of the magnetic order that is given, and can change much with that order.", "The remaining notes are on the crystal's structure and ground state.", "r²SCAN puts the magnetic metals Cr, Fe and Co too low in energy beside many of their compounds, so one that has been made can seem unstable, most of all where that element is among its competing phases.", "r²SCAN can give a metal moments that are too large, or that the real one lacks, and can choose the wrong order."], "structure": {"cell": {"a": 3.208, "c": 10.03}, "sites": [["Zr", "1a", 0, 0, 0], ["Zr", "2g", 0, 0, 0.321], ["Co", "2h", 0.5, 0.5, 0.1604], ["Pd", "1d", 0.5, 0.5, 0.5]], "relaxed_in": "r²SCAN", "starting_structure": "a calculated one from the Alexandria database"}, "values": {"plasma_frequency_eV": 3.81, "rms_fermi_velocity_1e5_m_per_s": 3.77, "resistivity_times_mean_free_path_1e-16_ohm_m2": 13.9, "lowest_plasma_frequency_eV": 2.45, "highest_plasma_frequency_eV": 4.33, "resistivity_times_mean_free_path_along_best_axis_1e-16_ohm_m2": 10.9, "resistivity_times_mean_free_path_along_worst_axis_1e-16_ohm_m2": 31.0}, "ground_state": {"method": "r²SCAN", "program": "dft", "energy_above_hull_meV_per_atom": 32, "magnetic_order": "antiferromagnetic"}, "notes_on_the_results": {"notes": ["The plasma frequency is 4.33 eV in the ab plane and 2.45 along c, with a root mean square of 3.81. On their own k-mesh, these sums have 0.67 states per eV and atom at the Fermi level.", "The resistivity times λ is 10.9 × 10⁻¹⁶ Ω m² in the ab plane and 31.0 along c, with a harmonic mean of 13.9."]}, "run_times": {"this_property": ["r²SCAN single point with band energies (6 atoms, 864 k-points, bands at 84 k-points, spin-polarised): 50 s on 4 vCPUs (AMD EPYC).", "r²SCAN single point with band energies, 4 runs (6 atoms, 864 k-points, spin-polarised): from 19 s (bands at 462 k-points) to 29 s (bands at 320 k-points) on 16 vCPUs (AMD EPYC), summing to 95 s.", "BoltzTraP2, band interpolation and Boltzmann transport, 3 runs (6 atoms): from 8 s (8 bands, 84 irreducible k-points) to 11 s (10 bands, 462 irreducible k-points) on 4 vCPUs (AMD EPYC), summing to 27 s.", "Together these used 30 vCPU-minutes."]}}